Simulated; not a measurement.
{"formula": "Ba2Zn3F10", "space_group": "C2/m", "property": "elastic stiffness", "method": {"name": "r²SCAN, from the stresses under strains of about 1% with the atoms relaxed, at 0 K", "program": "dft", "known_error": "In our tests of r²SCAN on semiconductors and insulators without moments, the bulk modulus was typically 6% from the measured one (167 crystals), and the shear modulus 4%, mostly too high (57)."}, "notes": ["The constants are the independent ones, in Voigt's notation, with x along a and y in the plane of a and b.", "The first three moduli are a polycrystal's, as Hill's means of Reuss's and Voigt's bounds, and they give the sound speeds and the Debye temperature. The hydrostatic bulk modulus is a single crystal's, in the limit of zero pressure. The minimum conductivity is Cahill's estimate of what vibrations alone would carry in the same solid fully disordered, at high temperature, and isn't the crystal's.", "An elastically stable crystal can still have unstable vibrations.", "The remaining notes are on the crystal's structure and ground state.", "The gap of a halide in r²SCAN is typically 25 to 35% too narrow, by our tests."], "values": {"bulk_modulus_GPa": 76.5, "shear_modulus_GPa": 30.3, "young_modulus_GPa": 80.2, "poisson_ratio": 0.33, "elastically_stable": true, "elastic_constants_GPa": {"C11": 139, "C12": 57.5, "C13": 55.9, "C22": 118, "C23": 61.0, "C33": 93.7, "C44": 36.6, "C55": 28.1, "C66": 32.3, "C15": -2.3, "C25": 3.3, "C35": 5.9, "C46": 1.9}, "density_g_per_cm3": 5.37, "hydrostatic_bulk_modulus_GPa": 75.4, "bulk_modulus_bounds_GPa": [75.4, 77.7], "shear_modulus_bounds_GPa": [29.4, 31.1], "universal_anisotropy_index": 0.33, "bulk_over_shear_modulus": 2.53, "young_moduli_along_x_y_z_GPa": [99.0, 73.7, 55.0], "linear_compressibilities_along_x_y_z_per_TPa": [3.0, 3.66, 6.6], "longitudinal_sound_speed_km_per_s": 4.66, "transverse_sound_speed_km_per_s": 2.37, "mean_sound_speed_km_per_s": 2.66, "debye_temperature_K": 332, "minimum_lattice_thermal_conductivity_W_per_m_K": 0.92}, "structure": {"cell": {"a": 18.675, "b": 5.997, "c": 7.841, "beta": 111.48}, "sites": [["Ba", "4i", 0.1151, 0, 0.7206], ["Ba", "4i", 0.2197, 0, 0.314], ["Zn", "4g", 0, 0.2426, 0], ["Zn", "4i", 0.3238, 0, 0.9789], ["Zn", "4i", 0.4258, 0, 0.5468], ["F", "4e", 0.25, 0.25, 0], ["F", "4h", 0, 0.2754, 0.5], ["F", "4i", 0.0153, 0, 0.1868], ["F", "4i", 0.2628, 0, 0.7145], ["F", "4i", 0.3653, 0, 0.253], ["F", "4i", 0.4802, 0, 0.8188], ["F", "8j", 0.1123, 0.2365, 0.0314], ["F", "8j", 0.1495, 0.2597, 0.4751]], "relaxed_in": "r²SCAN", "starting_structure": "a calculated one from the Materials Project"}, "ground_state": {"method": "r²SCAN", "program": "dft", "energy_above_hull_meV_per_atom": 0, "magnetic_order": "none"}, "run_times": {"this_property": ["r²SCAN relaxation in a fixed cell for the elastic constants (30 atoms, 48 k-points, 4 steps): 44 s on 16 vCPUs (Intel Xeon).", "r²SCAN relaxation in a fixed cell for the elastic constants, 7 runs (30 atoms, 48 k-points, 4 steps): 46 s to 6.5 min each on 4 vCPUs, summing to 15 min.", "r²SCAN relaxation in a fixed cell for the elastic constants (30 atoms, 48 k-points, 3 steps): 3 s on one H100 GPU.", "Together these used 73 vCPU-minutes and 3 s of an H100."]}}